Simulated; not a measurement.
{"formula": "C4H12CoN2O6S2", "space_group": "P2_1/c", "property": "electric field gradients and quadrupole couplings", "method": {"name": "r²SCAN+rVV10", "program": "dft", "known_error": "In our tests on 74 crystals, none a known magnet or with a U, 83 quadrupole couplings lay typically 10% from the measured ones, but small ones can be far off, and in four salts with nearly degenerate d orbitals Fe's Mössbauer splittings were mostly 1.6 to 3 times too large."}, "notes": ["The gradients are for atoms at rest. Vzz is the tensor's principal value of largest size. A coupling is the size of eQVzz/h, for the isotope's tabulated quadrupole moment Q (Stone, IAEA, INDC(NDS)-0833, 2021). A site's number counts its element's sites in the structure's order.", "The gradients are those of the magnetic state, whose order, uneven filling of the orbitals or slight distortion can give a site a gradient or an asymmetry that the structure's symmetry forbids. Where it makes a site's atoms differ, the largest is given. An NQR line leaves out the hyperfine field of that order, which would split it.", "Our tests had no ²H, and no ¹⁴N in a molecule. Where water or a CH₃, NH₃ or NH₄ group turns, a measured coupling is an average, and can be far smaller.", "The remaining notes are on the crystal's structure and ground state.", "Without a U, the gap in r²SCAN+rVV10 of a compound with moments on an open d shell can be several times too narrow.", "r²SCAN+rVV10 can choose the wrong magnetic order, or give one to a crystal that really has none."], "caution": "Some of these results are doubtful; see the notes after them.", "values": {"sites": {"N": {"Vzz_1e21_V_per_m2": -6.52, "asymmetry": 0.38, "isotope": "14N", "quadrupole_coupling_size_MHz": 3.22, "highest_NQR_line_MHz": 2.72}, "H1": {"Vzz_1e21_V_per_m2": 2.68, "asymmetry": 0.05, "isotope": "2H", "quadrupole_coupling_size_MHz": 0.185, "highest_NQR_line_MHz": 0.141}, "H2": {"Vzz_1e21_V_per_m2": 3.39, "asymmetry": 0.1, "isotope": "2H", "quadrupole_coupling_size_MHz": 0.234, "highest_NQR_line_MHz": 0.182}, "H3": {"Vzz_1e21_V_per_m2": 3.35, "asymmetry": 0.1, "isotope": "2H", "quadrupole_coupling_size_MHz": 0.232, "highest_NQR_line_MHz": 0.179}, "H4": {"Vzz_1e21_V_per_m2": 2.71, "asymmetry": 0.05, "isotope": "2H", "quadrupole_coupling_size_MHz": 0.187, "highest_NQR_line_MHz": 0.143}, "H5": {"Vzz_1e21_V_per_m2": 2.73, "asymmetry": 0.05, "isotope": "2H", "quadrupole_coupling_size_MHz": 0.189, "highest_NQR_line_MHz": 0.144}, "H6": {"Vzz_1e21_V_per_m2": 2.67, "asymmetry": 0.05, "isotope": "2H", "quadrupole_coupling_size_MHz": 0.184, "highest_NQR_line_MHz": 0.14}, "Co": {"Vzz_1e21_V_per_m2": -13.2, "asymmetry": 0.92, "Vzz_axis": "at 16° to its shortest bond (to N)", "isotope": "59Co", "quadrupole_coupling_size_MHz": 134, "highest_NQR_line_MHz": 26.1}, "C1": {"Vzz_1e21_V_per_m2": 1.94, "asymmetry": 0.51}, "C2": {"Vzz_1e21_V_per_m2": 2.49, "asymmetry": 0.59}, "O1": {"Vzz_1e21_V_per_m2": 13.0, "asymmetry": 0.27, "isotope": "17O", "quadrupole_coupling_size_MHz": 8.03, "highest_NQR_line_MHz": 2.38}, "O2": {"Vzz_1e21_V_per_m2": 12.3, "asymmetry": 0.15, "isotope": "17O", "quadrupole_coupling_size_MHz": 7.62, "highest_NQR_line_MHz": 2.28}, "O3": {"Vzz_1e21_V_per_m2": 13.3, "asymmetry": 0.07, "isotope": "17O", "quadrupole_coupling_size_MHz": 8.23, "highest_NQR_line_MHz": 2.47}, "S": {"Vzz_1e21_V_per_m2": -3.24, "asymmetry": 0.64, "isotope": "33S", "quadrupole_coupling_size_MHz": 5.44, "highest_NQR_line_MHz": 2.9}}}, "structure": {"cell": {"a": 5.053, "b": 8.111, "c": 11.978, "beta": 106.43}, "sites": [["N", "4e", 0.0769, 0.2458, 0.4944], ["H", "4e", 0.004, 0.2367, 0.7743], ["H", "4e", 0.1074, 0.6975, 0.0523], ["H", "4e", 0.1194, 0.1927, 0.5748], ["H", "4e", 0.2806, 0.0523, 0.432], ["H", "4e", 0.3197, 0.1806, 0.2633], ["H", "4e", 0.4876, 0.2243, 0.4926], ["Co", "2a", 0, 0, 0], ["C", "4e", 0.2254, 0.2434, 0.8165], ["C", "4e", 0.2843, 0.1868, 0.4385], ["O", "4e", 0.2454, 0.5617, 0.3894], ["O", "4e", 0.2608, 0.5092, 0.1899], ["O", "4e", 0.341, 0.5527, 0.6476], ["S", "4e", 0.3552, 0.0422, 0.8113]], "relaxed_in": "r²SCAN+rVV10", "starting_structure": "a measured one from the Crystallography Open Database"}, "ground_state": {"method": "r²SCAN+rVV10", "program": "dft", "energy_above_hull_meV_per_atom": 177, "magnetic_order": "antiferromagnetic", "kind_of_order_is_decided_in_this_method": false}, "notes_on_the_results": {"notes": ["By Löwdin's projections, Co's d orbitals hold 7.25 electrons, and dxy + dx²−y² − (dxz + dyz)/2 − dz² is −0.27, with z along the axis of Vzz. These counts move charge from anions to cations, so they compare only between sites with like neighbours, and to about 0.03 electron. A positive imbalance makes Vzz more positive, but uneven p orbitals, which aren't counted, often outweigh it.", "Where the asymmetry is near 1, Vzz's sign and axis say little.", "The remaining notes are on the crystal's structure and ground state.", "The magnetic order is undecided, since the lowest states are too close to rank with confidence."]}, "run_times": {"this_property": ["r²SCAN+rVV10 single point with electric field gradients (54 atoms, 84 k-points, spin-polarised): 2.2 min on 16 vCPUs (AMD EPYC).", "r²SCAN+rVV10 single point (54 atoms, 84 k-points, spin-polarised): 2.3 min on 16 vCPUs (AMD EPYC).", "Together these used 72 vCPU-minutes."]}}